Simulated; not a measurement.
{"formula": "CsBaSb", "space_group": "P4/nmm", "property": "effective masses", "method": {"name": "r²SCAN+rVV10 without spin–orbit coupling or phonons, as the bare bands' conductivity masses, averaged over each edge's carriers at 300 K", "program": "The DFT code and BoltzTraP2 26.3.1", "known_error": "In our tests against HSE06 with spin–orbit coupling, r²SCAN's mean masses were 8% off for the electrons of 12 semiconductors and 13% off for the holes of nine, which were mostly too light."}, "notes": ["A carrier's mass is the harmonic mean over directions.", "The distance to the next band is the least at one k-point, among the states within 0.1 eV of the edge.", "Spin–orbit coupling on its heavy atoms can change the masses markedly.", "Spin–orbit coupling splits a degenerate valence top, and can make the holes' density-of-states mass lighter.", "The remaining notes are on the crystal's structure and ground state.", "The gap in r²SCAN+rVV10 is typically 20 to 30% too narrow, by our tests.", "With spin–orbit coupling a gap in r²SCAN+rVV10 is usually too narrow, so it needn't be nearer the real one than the gap without."], "caution": "The crystal's structure or ground state is in some doubt; see the notes after the results.", "values": {"electron_mass_mₑ": 0.8, "electron_masses_by_direction_mₑ": {"in the ab plane": 0.6, "along c": 2.4}, "electron_density_of_states_mass_mₑ": 0.93, "effective_density_of_conduction_states_at_300_K_per_cm3": 2.2e+19, "conduction_bottom_at": "Γ", "distance_to_the_next_conduction_band_eV": 0.0, "hole_mass_mₑ": 1.2, "hole_masses_by_direction_mₑ": {"in the ab plane": 0.93, "along c": 2.7}, "hole_density_of_states_mass_mₑ": 2.4, "effective_density_of_valence_states_at_300_K_per_cm3": 9.6e+19, "valence_top_at": "Γ", "distance_to_the_next_valence_band_eV": 0.0}, "structure": {"origin_choice": 2, "cell": {"a": 5.906, "c": 8.869}, "sites": [["Cs", "2c", 0.25, 0.25, 0.3713], ["Ba", "2a", 0.75, 0.25, 0], ["Sb", "2c", 0.25, 0.25, 0.795]], "relaxed_in": "r²SCAN+rVV10", "starting_structure": "a calculated one from the Open Quantum Materials Database"}, "ground_state": {"method": "r²SCAN+rVV10", "program": "dft", "energy_above_hull_meV_per_atom": 50, "magnetic_order": "none"}, "notes_on_the_results": {"notes": ["Two bands meet at the valence top, to within 5 meV.", "The remaining notes are on the crystal's structure and ground state.", "The crystal lies 50 meV per atom above another structure of this formula, one from OQMD in space group Pnma."]}, "run_times": {"this_property": ["r²SCAN+rVV10 single point with band energies (6 atoms, 36 k-points, bands at 30 k-points): 20 s on 4 vCPUs (Intel Xeon).", "r²SCAN+rVV10 single point with band energies, 5 runs (6 atoms, 36 k-points): from 4 s (bands at 85 k-points) to 23 s (bands at 320 k-points) on 16 vCPUs, summing to 65 s.", "BoltzTraP2, band interpolation and Boltzmann transport (6 atoms, 7 bands, 493 irreducible k-points): 28 s on 4 vCPUs (AMD EPYC).", "Together these used 21 vCPU-minutes."]}}